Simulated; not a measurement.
{"formula": "C8H18N2NiO6", "space_group": "P2_1", "property": "band gap", "method": {"name": "HSE06, without phonons or spin–orbit coupling", "program": "dft", "known_error": "In our tests on 44 magnetic insulators of 3d metals, HSE06 missed the measured gap, mostly an edge of absorption, by 0.7 eV on average, and was usually too wide."}, "notes": ["The least direct gap is taken within one spin.", "HSE06's band edges were sought on its k-mesh, at points where the ground state's bands lie at or near their edges, and where its own levels pointed to a narrower gap. So a place that symmetry doesn't fix is usually taken from those bands, and is only rough.", "Excitations within a partly filled d shell can absorb light far below this gap.", "Coordinates of k are in the reciprocal axes of the conventional cell.", "The remaining notes are on the crystal's structure and ground state.", "r²SCAN+rVV10 can choose the wrong magnetic order, or give one to a crystal that really has none."], "caution": "The crystal's structure or ground state is in some doubt; see the notes after the results.", "values": {"band_gap_eV": 5.75, "gap_type": "between opposite spins", "valence_top_at": "zone-boundary point k = (0.5, 0, −0.5)", "conduction_bottom_at": "zone-boundary point k = (0.5, 0, 0)", "least_direct_gap_eV": 6.1, "least_direct_gap_at": "near k = (0.33, 0.25, 0.17)"}, "structure": {"cell": {"a": 7.469, "b": 9.045, "c": 8.173, "beta": 100.73}, "sites": [["N", "2a", 0.0363, 0.0029, 0.1447], ["N", "2a", 0.3292, 0.904, 0.3951], ["H", "2a", 0.0518, 0.6193, 0.6572], ["H", "2a", 0.0097, 0.082, 0.0546], ["H", "2a", 0.069, 0.8696, 0.4466], ["H", "2a", 0.1139, 0.36, 0.1334], ["H", "2a", 0.166, 0.1659, 0.3043], ["H", "2a", 0.1864, 0.0158, 0.562], ["H", "2a", 0.2218, 0.4434, 0.8036], ["H", "2a", 0.1968, 0.9721, 0.8359], ["H", "2a", 0.27, 0.4997, 0.1055], ["H", "2a", 0.2289, 0.4989, 0.4506], ["H", "2a", 0.2838, 0.8134, 0.8167], ["H", "2a", 0.3249, 0.3125, 0.0742], ["H", "2a", 0.3068, 0.3409, 0.5736], ["H", "2a", 0.359, 0.8098, 0.4637], ["H", "2a", 0.3651, 0.3653, 0.3745], ["H", "2a", 0.4051, 0.2106, 0.822], ["H", "2a", 0.4569, 0.0871, 0.5308], ["H", "2a", 0.466, 0.6551, 0.0239], ["Ni", "2a", 0.2699, 0.8711, 0.1366], ["C", "2a", 0.0662, 0.2467, 0.8222], ["C", "2a", 0.0729, 0.0737, 0.31], ["C", "2a", 0.1231, 0.4033, 0.8767], ["C", "2a", 0.1601, 0.9631, 0.4396], ["C", "2a", 0.2147, 0.3933, 0.0595], ["C", "2a", 0.3424, 0.4224, 0.4861], ["C", "2a", 0.4803, 0.5928, 0.7134], ["C", "2a", 0.4848, 0.0065, 0.4383], ["O", "2a", 0.092, 0.7054, 0.1655], ["O", "2a", 0.1842, 0.1633, 0.7789], ["O", "2a", 0.2075, 0.8709, 0.8802], ["O", "2a", 0.3774, 0.7029, 0.6857], ["O", "2a", 0.4495, 0.0459, 0.1424], ["O", "2a", 0.4637, 0.708, 0.1281]], "relaxed_in": "r²SCAN+rVV10", "starting_structure": "a measured one from the Crystallography Open Database"}, "ground_state": {"method": "r²SCAN+rVV10", "program": "dft", "energy_above_hull_meV_per_atom": 86, "band_gap_eV": 3.41, "magnetic_order": "ferromagnetic", "kind_of_order_is_decided_in_this_method": false}, "notes_on_the_results": {"notes": ["The valence top is in the majority spin, and the conduction bottom in the other.", "The remaining notes are on the crystal's structure and ground state.", "The magnetic order is undecided, since the lowest states are too close to rank with confidence.", "The gap depends on the order: in r²SCAN+rVV10 and on the same k-points, another state, with opposed spins and no net moment, has a gap that is 0.08 eV wider."]}, "run_times": {"this_property": ["HSE06 single point with band energies (70 atoms, 12 k-points, bands at 6 k-points, spin-polarised): 4.0 min on 16 vCPUs (Intel Xeon)."]}}